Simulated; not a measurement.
{"formula": "YSeF", "space_group": "P2_1/m", "property": "point defect", "of": {"defect": "F vacancy", "site": ["F", "2e", 0.9128, 0.25, 0.6935]}, "method": {"name": "HSE06 supercell at one k-point, with the atoms held where r²SCAN left them after a search in PBEsol, and corrected for its size", "program": "VASP 6.6.1, with our DFT code for the band gap and the permittivities, and pydefect 0.10.1 for the correction", "known_error": "Seven anion vacancies' levels were 0.5 eV from measured ones on average."}, "notes": ["The remaining notes are on the crystal's structure and ground state.", "The gap in r²SCAN is typically 20 to 30% too narrow, by our tests."], "caution": "Some of these results are doubtful; see the notes after them.", "values": {"host_band_gap_eV": 3.05, "stable_charges": [1, 0], "transition_levels": [{"charges": "+1/0", "above_valence_band_eV": 2.98, "below_conduction_band_eV": 0.07, "kind": "shallow donor"}]}, "structure": {"cell": {"a": 9.982, "b": 4.086, "c": 13.033, "beta": 104.73}, "sites": [["Y", "2e", 0.0389, 0.25, 0.3799], ["Y", "2e", 0.377, 0.25, 0.8864], ["Y", "2e", 0.5443, 0.25, 0.3726], ["Y", "2e", 0.8831, 0.25, 0.8609], ["Se", "2e", 0.1602, 0.25, 0.9885], ["Se", "2e", 0.3289, 0.25, 0.4819], ["Se", "2e", 0.5868, 0.25, 0.7708], ["Se", "2e", 0.7579, 0.25, 0.2642], ["F", "2e", 0.0859, 0.25, 0.2062], ["F", "2e", 0.5503, 0.25, 0.0444], ["F", "2e", 0.9128, 0.25, 0.6935], ["F", "2e", 1.0189, 0.25, 0.5501]], "relaxed_in": "r²SCAN", "starting_structure": "a calculated one from the Materials Project"}, "ground_state": {"method": "r²SCAN", "program": "our DFT code", "energy_above_hull_meV_per_atom": 12, "magnetic_order": "none"}, "notes_on_the_results": {"notes": ["Charges from +1 to −1 were calculated, in a supercell of 72 atoms whose images lie 10.0 Å apart. There, at one mean-value k-point, away from Γ, VASP relaxed nine defect structures with PBEsol, and then, with r²SCAN, the best at each charge that the defect held. A relaxation stops, often at its first step in the second functional, once it is predicted to gain under 4 meV more in the first or 8 meV in the second, and that gain is counted. One that runs out of steps may have up to 50 meV left. The size correction (after Kumagai and Oba) uses a static permittivity of 12.8 to 13.7 by axis. Of three sites it is on the one that is lowest at a charge of +1, by 0.01 and 1.45 eV in PBEsol. Its other charges were started only there, and on another site its levels may differ. Of the four sites that F has, only three were calculated.", "VASP then ran HSE06 on two of the defect's structures and on the perfect cell, with the atoms held. Those are the states that were stable in r²SCAN or might become so, and the hybrid hasn't tested any other charge. The valence-band top is the perfect cell's highest level, moved by r²SCAN's step from its k-point to the true top, and the gap of 3.1 eV is HSE06's by our DFT code.", "As the Fermi level rises through the gap, the defect's charge goes from +1 to 0. (+1/0) is shallow: no deeper state of its electron was found, and a hydrogen-like model with a calculated band mass of 0.93 free-electron masses binds it by roughly 0.072 eV. No negative state was found to be stable in the gap.", "Counting from the valence-band top, the study from r²SCAN's energies, in the same gap, has (+1/0) shallow, about 0.072 eV from the conduction-band bottom by a hydrogen-like model.", "At a charge of +1, one F atom nearby moves 2.1 Å, into the empty site (so that the vacancy is then on that atom's site), and then has 3 Y at 2.28 to 2.51 Å and 2 F at 2.54 Å.", "In HSE06 some of the charge is in a band at a charge of 0, so that state is left out.", "These further numbers aren't settled. A state at a charge of 0 isn't counted, since some of the charge is in a band. If it is counted, then by HSE06's own states, at +1 and 0, (+1/0) lies 0.09 eV inside the conduction band. The energy of so spread an electron depends on the cell. At its one k-point, the perfect crystal's lowest empty level lies 0.24 eV above the conduction-band bottom, and the electron gains up to 0.08 eV by exchange with itself.", "At a charge of +1 the vacancy has moved from the site that is named to a neighbouring one, which may be of another kind. Only the nearest neighbours are listed, so longer bonds may be left out.", "A shallow level's depth isn't the hybrid's own, since the model takes its mass and permittivity from the study in r²SCAN. HSE06 often makes so wide a gap too narrow, by a few tenths of an eV or, in the widest, by over 2 eV, so levels may lie further from one edge or both than is given, and one just inside the true gap may be missed."]}, "run_times": {"this_property": ["Our DFT code, r²SCAN single point (24 atoms, 18 k-points): 19 s on 4 vCPUs (AMD EPYC).", "Our DFT code, HSE06 single point with band energies (24 atoms, 18 k-points, bands at 2 k-points): 4.5 min on 16 vCPUs (AMD EPYC).", "Our DFT code, r²SCAN single point with band energies (24 atoms, 36 k-points, bands at 4 k-points): 11 s on 16 vCPUs (AMD EPYC).", "Our DFT code, r²SCAN DFPT Γ-point phonons, permittivity and Born charges with their ground state (24 atoms, 36 k-points, further k-points of its own for the field's response): 3.0 min on 16 vCPUs (AMD EPYC).", "pydefect, finite-size charge corrections, 9 runs: 2 to 3 s each on 4 vCPUs (AMD EPYC), summing to 25 s.", "Its runs, timed or not, include those on the perfect crystal, and the semilocal search for the defect's structures."]}}